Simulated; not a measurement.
{"formula": "C8H6O2", "space_group": "P2_1/c", "property": "Bader charges", "method": {"name": "r²SCAN+rVV10, with Bader's analysis of the density", "program": "our DFT code", "known_error": "In our tests on over 100 crystals, our DFT code's and VASP's mean charges of an element differed by 0.01 e in the median, and by about 0.3 e at most, in perchlorates, where our DFT code's match a calculation with all the electrons."}, "notes": ["Sites are numbered by element in the order of the structure's list, and are given only where an element's atoms differ by 0.05 e or more.", "A Bader charge is not an oxidation state: in a salt it's usually smaller, and in an alloy it also counts how the atoms share the space.", "Our own script averages the atoms' charges, and gives any maximum of the density on a bond between two like atoms of a non-metal or metalloid to those atoms.", "The remaining notes are on the crystal's structure and ground state.", "In a crystal of molecules, the gap in r²SCAN+rVV10 was typically 35 to 45% narrower than by G₀W₀ in our tests."], "structure": {"cell": {"a": 10.99, "b": 3.708, "c": 15.472, "beta": 109.13}, "sites": [["C", "4e", 0.0895, 0.2131, 0.4384], ["C", "4e", 0.1164, 0.1046, 0.361], ["C", "4e", 0.1811, 0.1633, 0.5242], ["C", "4e", 0.2343, 0.5606, 0.8689], ["C", "4e", 0.2642, 0.6797, 0.7876], ["C", "4e", 0.2982, 0.5057, 0.0328], ["C", "4e", 0.3244, 0.6204, 0.9549], ["C", "4e", 0.3909, 0.5638, 0.1247], ["H", "4e", -0.0024, 0.1627, 0.931], ["H", "4e", 0.0468, 0.1467, 0.2935], ["H", "4e", 0.1629, 0.2499, 0.5858], ["H", "4e", 0.357, 0.6782, 0.3022], ["H", "4e", 0.3715, 0.0874, 0.6803], ["H", "4e", 0.4146, 0.7556, 0.9613], ["O", "4e", 0.1937, 0.6322, 0.7092], ["O", "4e", 0.4843, 0.7385, 0.6406]], "relaxed_in": "r²SCAN+rVV10", "starting_structure": "a measured one from the Crystallography Open Database"}, "values": {"mean_charges_e": {"C": 0.23, "H": 0.09, "O": -1.19}, "charges_of_unlike_sites_e": {"C1": 0.0, "C2": -0.04, "C3": -0.05, "C4": -0.02, "C5": 1.0, "C6": -0.02, "C7": -0.03, "C8": 1.02}, "mean_basin_volumes_Å3": {"C": 9.7, "H": 5.8, "O": 18.2}}, "ground_state": {"method": "r²SCAN+rVV10", "program": "our DFT code", "energy_above_hull_meV_per_atom": 256, "magnetic_order": "none"}, "notes_on_the_results": {"notes": ["The remaining notes are on the crystal's structure and ground state.", "Its volume ends 7% smaller than in the measured structure from which it began. The calculation leaves out thermal and zero-point expansion."]}, "run_times": {"this_property": ["Our DFT code, r²SCAN+rVV10 single point with Bader charges (64 atoms, 60 k-points): 28 s on 16 vCPUs (AMD EPYC)."]}}